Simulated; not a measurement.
{"formula": "VFe2Ni", "space_group": "P4/mmm", "property": "electric field gradients and quadrupole couplings", "method": {"name": "r²SCAN", "program": "our DFT code", "known_error": "In our tests on 74 crystals, none a known magnet or with a U, 83 quadrupole couplings lay typically 10% from the measured ones, but small ones can be far off, and in four salts with nearly degenerate d orbitals Fe's Mössbauer splittings were mostly 1.6 to 3 times too large."}, "notes": ["The gradients are for atoms at rest. Vzz is the tensor's principal value of largest size. A coupling is the size of eQVzz/h, for the isotope's tabulated quadrupole moment Q (Stone, IAEA, INDC(NDS)-0833, 2021).", "The gradient at Ni is less sure than the known error says. In our repeats of gradients over 0.3 × 10²¹ V/m² that passed our other checks, our DFT code's and VASP's sizes differed by over a quarter at 17 of 48 sites of Ni and 12 of 44 of Ir, against 4% of all others.", "The gradients are those of the magnetic state, whose order, uneven filling of the orbitals or slight distortion can give a site a gradient or an asymmetry that the structure's symmetry forbids. Where it makes a site's atoms differ, the largest is given. An NQR line leaves out the hyperfine field of that order, which would split it.", "The remaining notes are on the crystal's structure and ground state.", "r²SCAN puts the magnetic metals Cr, Fe and Co too low in energy beside many of their compounds, so one that has been made can seem unstable, most of all where that element is among its competing phases.", "r²SCAN can give a metal moments that are too large, or that the real one lacks, and can choose the wrong order."], "caution": "Some of these results are doubtful; see the notes after them.", "values": {"sites": {"V": {"Vzz_1e21_V_per_m2": -0.05, "asymmetry": 0.0, "Vzz_axis": "along c", "isotope": "51V", "quadrupole_coupling_size_MHz": 0.064, "highest_NQR_line_MHz": 0.014}, "Fe": {"Vzz_1e21_V_per_m2": 2.49, "asymmetry": 0.6}, "Ni": {"Vzz_1e21_V_per_m2": -0.74, "asymmetry": 0.0, "isotope": "61Ni", "quadrupole_coupling_size_MHz": 2.89, "highest_NQR_line_MHz": 1.44}}}, "structure": {"cell": {"a": 3.603, "c": 3.58}, "sites": [["V", "1a", 0, 0, 0], ["Fe", "2e", 0, 0.5, 0.5], ["Ni", "1c", 0.5, 0.5, 0]], "relaxed_in": "r²SCAN", "starting_structure": "a calculated one from the Alexandria database"}, "ground_state": {"method": "r²SCAN", "program": "our DFT code", "energy_above_hull_meV_per_atom": 55, "magnetic_order": "ferrimagnetic"}, "notes_on_the_results": {"notes": ["By Löwdin's projections, V's d orbitals hold 3.96 electrons, and dxy + dx²−y² − (dxz + dyz)/2 − dz² is 0.00, with z along the axis of Vzz. These counts move charge from anions to cations, so they compare only between sites with like neighbours, and to about 0.03 electron. A positive imbalance makes Vzz more positive, but uneven p orbitals, which aren't counted, often outweigh it.", "At Fe and Ni, a coarser mesh of k-points may change the gradient by up to a quarter, or by 0.04 × 10²¹ V/m² where it is small.", "The remaining notes are on the crystal's structure and ground state.", "Learned potentials relaxed some other structures of this formula and put them higher, and DFT didn't calculate them, so one may still be lower."]}, "run_times": {"this_property": ["Our DFT code, r²SCAN single point with electric field gradients, 2 runs (4 atoms, spin-polarised): 40 s (8,192 k-points) and 96 s (21,296 k-points) on 16 vCPUs (AMD EPYC).", "Our DFT code, r²SCAN single point (4 atoms, 4,212 k-points, spin-polarised): 85 s on 4 vCPUs (AMD EPYC).", "Together these used 42 vCPU-minutes."]}}